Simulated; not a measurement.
{"formula": "Pd4InBi", "space_group": "C2/m", "property": "orbital make-up of the electronic states", "method": {"name": "r²SCAN, with Löwdin's projections of the states", "program": "our DFT code", "known_error": "In our tests on 61 crystals, our DFT code and VASP agreed within 0.05 eV on a centre and 1 point on a share nine times in ten, but another choice of orbitals often changes a share by 10 to 60% of itself, and typically moves a centre by 0.1 eV, or by 0.3 for an early metal's d and 0.7 for a metal's p."}, "notes": ["Our DFT code projects the states on free atoms' orbitals, made orthogonal by Löwdin's method, and our own script averages over energy, so counts and shares are approximate.", "A shell's centre is the mean energy of the middle 80% of its filled states, over all its element's atoms, and its marks are the means around their 10% and 90% points. Its count includes its share of the bonds, so a formally empty shell has one too.", "Energies are from the Fermi level, and states are counted down to −12 eV, or −17 for In 5s, In 5p, Bi 6s and Bi 6p. A shell may have gaps between its marks, so its centre is a mean and needn't be a level. Weight in a distant band can pull a mark far out, and the centre too.", "Densities of states are of both spins, and are converged to about 5%, except beside narrow peaks and in dips. Those at the Fermi level are averaged over about 0.1 eV, so beside a steep edge they take in its tail.", "The rest of the states lies in shells that aren't named, such as most elements' outer s, or in no orbital, as between the atoms. Most metals' empty p shells aren't projected on, so their neighbours' counts and shares take in part of that weight.", "These states are calculated without spin–orbit coupling, which would split Bi 6p and In 5p."], "values": {"filled_shells": {"Pd 4d": {"electrons_per_atom": 9.4, "centre_eV": -2.59, "lower_mark_eV": -4.3, "upper_mark_eV": -1.1}, "In 5s": {"electrons_per_atom": 1.1, "centre_eV": -6.38, "lower_mark_eV": -7.8, "upper_mark_eV": -1.8}, "In 5p": {"electrons_per_atom": 2.0, "centre_eV": -3.53, "lower_mark_eV": -6.6, "upper_mark_eV": -0.7}, "Bi 6s": {"electrons_per_atom": 1.8, "centre_eV": -10.97, "lower_mark_eV": -12.3, "upper_mark_eV": -2.7}, "Bi 6p": {"electrons_per_atom": 3.0, "centre_eV": -3.78, "lower_mark_eV": -5.9, "upper_mark_eV": -0.7}}, "states_at_the_fermi_level_per_eV_per_atom": 0.41, "mean_states_per_eV_per_atom_in_ranges_from_the_fermi_level": {"−1.5 to 0 eV": 1.11, "−0.3 to 0 eV": 0.45, "0 to 0.3 eV": 0.36, "0 to 1.5 eV": 0.32}, "shares_at_the_fermi_level_percent": {"Pd 4d": 45, "Bi 6p": 19, "In 5p": 13, "In 5s": 7, "Bi 6s": 3, "the rest": 14}, "states_at_the_fermi_level_per_eV_per_atom_of_its_element": {"Pd 4d": 0.27, "In 5s": 0.16, "In 5p": 0.31, "Bi 6s": 0.081, "Bi 6p": 0.47}}, "structure": {"cell": {"a": 9.339, "b": 3.541, "c": 6.956, "beta": 112.68}, "sites": [["Pd", "4i", 0.3252, 0, 0.6857], ["Pd", "4i", 0.3418, 0, 0.1502], ["In", "2a", 0, 0, 0], ["Bi", "2c", 0, 0, 0.5]], "relaxed_in": "r²SCAN", "starting_structure": "a calculated one from the Alexandria database"}, "ground_state": {"method": "r²SCAN", "program": "our DFT code", "energy_above_hull_meV_per_atom": 87, "magnetic_order": "none"}, "notes_on_the_results": {"notes": ["Within 1.5 eV of the Fermi level the density of states, per eV and atom and averaged over about 0.1 eV, is highest (2.27) at −1.25 eV. It stays above half of that from −2.48 to −0.93 eV, which reaches beyond those 1.5 eV. Within 1.5 eV of the Fermi level it is lowest (0.29) at the upper end of that range."]}, "run_times": {"this_property": ["Our DFT code, r²SCAN single point with density of states (6 atoms, 11×11×11 k-mesh, 20×20×20 k-mesh for the density of states): 69 s on 16 vCPUs (AMD EPYC)."]}}